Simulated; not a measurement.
{"formula": "Sr2Rh5Ge4", "space_group": "Fmmm", "property": "plasma frequency and Fermi velocity", "method": {"name": "r²SCAN", "program": "The DFT code and BoltzTraP2 26.3.1", "known_error": "In our tests on 28 metals, its plasma frequencies missed the measured ones by 13% in the median and were mostly too high, most of all in the magnets Fe and FeSn, at 1.7 and 2.6 times the measured."}, "notes": ["BoltzTraP2 interpolated the bands from 10780 irreducible k-points. The sums over the Fermi surface are at 300 K, without spin–orbit coupling. The plasma frequency is Drude's, unscreened. All electrons are taken to have one mean free path λ, which isn't calculated. Correlations that make electrons heavier are left out."], "structure": {"cell": {"a": 5.787, "b": 10.108, "c": 14.215}, "sites": [["Sr", "8i", 0, 0, 0.3703], ["Rh", "4a", 0, 0, 0], ["Rh", "8e", 0.25, 0.25, 0], ["Rh", "8f", 0.25, 0.25, 0.25], ["Ge", "16m", 0, 0.1614, 0.1284]], "relaxed_in": "r²SCAN", "starting_structure": "a calculated one from the Alexandria database"}, "values": {"plasma_frequency_eV": 3.81, "rms_fermi_velocity_1e5_m_per_s": 4.67, "resistivity_times_mean_free_path_1e-16_ohm_m2": 17.4, "lowest_plasma_frequency_eV": 2.39, "highest_plasma_frequency_eV": 5.6, "resistivity_times_mean_free_path_along_best_axis_1e-16_ohm_m2": 8.88, "resistivity_times_mean_free_path_along_worst_axis_1e-16_ohm_m2": 35.1}, "ground_state": {"method": "r²SCAN", "program": "dft", "energy_above_hull_meV_per_atom": 46, "magnetic_order": "none"}, "notes_on_the_results": {"notes": ["The plasma frequency is 5.60 eV along c, 2.55 along a and 2.39 along b, with a root mean square of 3.81. On their own k-mesh, these sums have 0.48 states per eV and atom at the Fermi level.", "The resistivity times λ is 8.88 × 10⁻¹⁶ Ω m² along c, 31.6 along a and 35.1 along b, with a harmonic mean of 17.4."]}, "run_times": {"this_property": ["r²SCAN single point with band energies, 21 runs (11 atoms, 240 k-points): from 13 s (bands at 95 k-points) to 47 s (bands at 1,323 k-points) on 16 vCPUs (AMD EPYC), summing to 10 min.", "BoltzTraP2, band interpolation and Boltzmann transport, 4 runs (11 atoms, 5 bands): from 4 s (95 irreducible k-points) to 11 s (1,323 irreducible k-points) on 4 vCPUs (AMD EPYC), summing to 24 s.", "BoltzTraP2, band interpolation and Boltzmann transport, 2 runs (11 atoms, 5 bands): 54 s (3,900 irreducible k-points) and 6.1 min (10,780 irreducible k-points) on 32 vCPUs (AMD EPYC).", "Together these used 6.5 vCPU-hours."]}}